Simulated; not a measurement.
{"formula": "Sr4Ca4Mn5Fe3O24", "space_group": "P1", "property": "Bader charges", "method": {"name": "r²SCAN+U (U = 1.7 eV on Mn and 2.5 eV on Fe), with Bader's analysis of the density", "program": "our DFT code", "known_error": "In our tests on over 100 crystals, our DFT code's and VASP's mean charges of an element differed by 0.01 e in the median, and by about 0.3 e at most, in perchlorates, where our DFT code's match a calculation with all the electrons."}, "notes": ["Sites are numbered by element in the order of the structure's list, and are given only where an element's atoms differ by 0.05 e or more.", "A Bader charge is not an oxidation state: in a salt it's usually smaller, and in an alloy it also counts how the atoms share the space.", "Our own script averages the atoms' charges, and gives any maximum of the density on a bond between two like atoms of a non-metal or metalloid to those atoms.", "Electrons between the atoms, as in an electride, count as an atom's unless the density has a maximum there.", "The remaining notes are on the crystal's structure and ground state.", "r²SCAN+U can choose the wrong magnetic order, or give one to a crystal that really has none."], "caution": "The crystal's structure or ground state is in some doubt; see the notes after the results.", "values": {"mean_charges_e": {"Sr": 1.62, "Ca": 1.62, "Mn": 2.01, "Fe": 1.97, "O": -1.2}, "charges_of_unlike_sites_e": {"O1": -1.22, "O2": -1.22, "O3": -1.18, "O4": -1.23, "O5": -1.19, "O6": -1.2, "O7": -1.21, "O8": -1.19, "O9": -1.2, "O10": -1.17, "O11": -1.2, "O12": -1.18, "O13": -1.21, "O14": -1.22, "O15": -1.2, "O16": -1.21, "O17": -1.19, "O18": -1.22, "O19": -1.21, "O20": -1.21, "O21": -1.22, "O22": -1.22, "O23": -1.23, "O24": -1.2}, "mean_basin_volumes_Å3": {"Sr": 14.4, "Ca": 11.3, "Mn": 6.6, "Fe": 6.6, "O": 11.6}}, "structure": {"cell": {"a": 7.559, "b": 7.567, "c": 7.591, "alpha": 89.98, "beta": 90.01, "gamma": 90.03}, "sites": [["Sr", "1a", 0, 0, 0], ["Sr", "1a", -0.0009, 0.5009, 0.4954], ["Sr", "1a", 0.5008, 0.5005, -0.0158], ["Sr", "1a", 0.5015, 0.5008, 0.4853], ["Ca", "1a", 0.5035, 0.9994, 0.4866], ["Ca", "1a", 0.5036, 0.9991, 0.9866], ["Ca", "1a", 0.9972, 0.5008, 0.9891], ["Ca", "1a", 1.0012, 0.9997, 0.5102], ["Mn", "1a", 0.251, 0.2479, 0.7436], ["Mn", "1a", 0.2511, 0.7524, 0.7435], ["Mn", "1a", 0.7514, 0.7527, 0.2424], ["Mn", "1a", 0.7504, 0.2481, 0.7435], ["Mn", "1a", 0.7505, 0.7525, 0.7434], ["Fe", "1a", 0.2505, 0.2478, 0.2423], ["Fe", "1a", 0.2503, 0.7524, 0.2421], ["Fe", "1a", 0.7514, 0.248, 0.2427], ["O", "1a", 0.0003, 0.7465, 0.7178], ["O", "1a", 0.0012, 0.2539, 0.7172], ["O", "1a", 0.0027, 0.2174, 0.2719], ["O", "1a", 0.2619, 0.5, 0.7211], ["O", "1a", 0.2279, 0.4999, 0.2603], ["O", "1a", 0.2766, 0.2203, 0.4962], ["O", "1a", 0.2744, 0.7786, 0.4952], ["O", "1a", 0.2204, 0.2768, 0.9904], ["O", "1a", 0.2217, 0.7253, 0.9913], ["O", "1a", 0.2823, 0.0005, 0.2132], ["O", "1a", 0.241, 0.0004, 0.7691], ["O", "1a", 0.4987, 0.2703, 0.2227], ["O", "1a", 0.5004, 0.2332, 0.771], ["O", "1a", 0.501, 0.7672, 0.7702], ["O", "1a", 0.5016, 0.7294, 0.2223], ["O", "1a", 0.7606, -0.0002, 0.7641], ["O", "1a", 0.7179, 0.9985, 0.2177], ["O", "1a", 0.7273, 0.2261, 0.4953], ["O", "1a", 0.7779, 0.2709, 0.9909], ["O", "1a", 0.7783, 0.7291, 0.9923], ["O", "1a", 0.7262, 0.7748, 0.494], ["O", "1a", 0.7747, 0.502, 0.2561], ["O", "1a", 0.7403, 0.5007, 0.7251], ["O", "1a", 0.9994, 0.7844, 0.2724]], "relaxed_in": "r²SCAN+U (U = 1.7 eV on Mn and 2.5 eV on Fe)", "starting_structure": "a calculated one from the Materials Project"}, "ground_state": {"method": "r²SCAN+U", "program": "our DFT code", "energy_above_hull_meV_per_atom": 38, "magnetic_order": "ferrimagnetic", "kind_of_order_is_decided_in_this_method": false}, "notes_on_the_results": {"notes": ["The remaining notes are on the crystal's structure and ground state.", "The magnetic order is undecided, since the lowest states are too close to rank with confidence.", "The crystal comes out as a metal with its U, which suits insulators: a U favours moments, and an order of charges or orbitals that would open a gap can be missed."]}, "run_times": {"this_property": ["Our DFT code, r²SCAN+U single point with Bader charges (40 atoms, 200 k-points, spin-polarised): 23 min on 16 vCPUs (Intel Xeon)."]}}